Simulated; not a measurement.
{"formula": "C15H17BrN2O4", "space_group": "P2_1", "property": "electric field gradients and quadrupole couplings", "method": {"name": "r²SCAN+rVV10", "program": "dft", "known_error": "In our tests on 74 crystals, 83 quadrupole couplings of various elements lay typically 10% from the measured ones, and within 25% four times in five, though small ones can be far off."}, "notes": ["The gradients are for atoms at rest. Vzz is the tensor's principal value of largest size. A coupling is the size of eQVzz/h, for the isotope's tabulated quadrupole moment Q (Stone, IAEA, INDC(NDS)-0833, 2021). A site's number counts its element's sites in the structure's order.", "Our tests had no ²H, and no ¹⁴N in a molecule. Where water or a CH₃, NH₃ or NH₄ group turns, a measured coupling is an average, and can be far smaller.", "The remaining notes are on the crystal's structure and ground state.", "In a crystal of molecules, the gap in r²SCAN+rVV10 was typically 35 to 45% narrower than by G₀W₀ in our tests."], "caution": "Some of these results are doubtful; see the notes after them.", "structure": {"cell": {"a": 6.506, "b": 8.996, "c": 13.452, "beta": 106.17}, "sites": [["C", "2a", 0.0137, 0, 0.0294], ["C", "2a", 0.0721, 0.589, 0.8102], ["C", "2a", 0.0507, 0.9026, 0.4822], ["C", "2a", 0.0625, 0.0925, 0.1158], ["C", "2a", 0.1423, 0.9984, 0.9623], ["C", "2a", 0.1973, 0.0253, 0.5361], ["C", "2a", 0.2238, 0.7652, 0.7199], ["C", "2a", 0.2405, 0.186, 0.1337], ["C", "2a", 0.2244, 0.7528, 0.235], ["C", "2a", 0.3202, 0.0912, 0.9808], ["C", "2a", 0.2984, 0.6059, 0.2862], ["C", "2a", 0.3505, 0.9762, 0.6393], ["C", "2a", 0.3682, 0.1855, 0.0663], ["C", "2a", 0.3951, 0.223, 0.7296], ["C", "2a", 0.425, 0.8272, 0.221], ["H", "2a", 0.0062, 0.0282, 0.2605], ["H", "2a", 0.0515, 0.4408, 0.5919], ["H", "2a", 0.0541, 0.37, 0.4705], ["H", "2a", 0.1249, 0.4275, 0.9853], ["H", "2a", 0.1024, 0.9253, 0.8957], ["H", "2a", 0.1077, 0.1229, 0.5474], ["H", "2a", 0.1136, 0.9761, 0.7192], ["H", "2a", 0.1421, 0.8057, 0.47], ["H", "2a", 0.0984, 0.7336, 0.1634], ["H", "2a", 0.151, 0.8141, 0.2861], ["H", "2a", 0.2279, 0.5376, 0.8446], ["H", "2a", 0.278, 0.2586, 0.2008], ["H", "2a", 0.4202, 0.0903, 0.9283], ["H", "2a", 0.4612, 0.8922, 0.626], ["H", "2a", 0.4205, 0.8434, 0.1398], ["H", "2a", 0.4602, 0.9357, 0.2585], ["H", "2a", 0.5058, 0.2589, 0.0803], ["O", "2a", 0.0994, 0.7405, 0.7832], ["O", "2a", 0.2064, 0.2365, 0.7232], ["O", "2a", 0.1917, 0.5056, 0.3063], ["O", "2a", 0.3137, 0.6687, 0.6843], ["N", "2a", 0.236, 0.9146, 0.7069], ["N", "2a", 0.4803, 0.1007, 0.6916], ["Br", "2a", 0.3744, 0.0963, 0.447]], "relaxed_in": "r²SCAN+rVV10", "starting_structure": "a measured one from the Crystallography Open Database"}, "values": {"sites": {"C1": {"Vzz_1e21_V_per_m2": 2.89, "asymmetry": 0.17}, "C2": {"Vzz_1e21_V_per_m2": 4.62, "asymmetry": 0.18}, "C3": {"Vzz_1e21_V_per_m2": 1.17, "asymmetry": 0.34}, "C4": {"Vzz_1e21_V_per_m2": 2.68, "asymmetry": 0.46}, "C5": {"Vzz_1e21_V_per_m2": 3.27, "asymmetry": 0.05}, "C6": {"Vzz_1e21_V_per_m2": 4.35, "asymmetry": 0.32}, "C7": {"Vzz_1e21_V_per_m2": -2.35, "asymmetry": 0.91}, "C8": {"Vzz_1e21_V_per_m2": 2.98, "asymmetry": 0.05}, "C9": {"Vzz_1e21_V_per_m2": 1.07, "asymmetry": 0.55}, "C10": {"Vzz_1e21_V_per_m2": 2.87, "asymmetry": 0.23}, "C11": {"Vzz_1e21_V_per_m2": 3.93, "asymmetry": 0.73}, "C12": {"Vzz_1e21_V_per_m2": -3.29, "asymmetry": 0.77}, "C13": {"Vzz_1e21_V_per_m2": 2.92, "asymmetry": 0.19}, "C14": {"Vzz_1e21_V_per_m2": 3.84, "asymmetry": 0.78}, "C15": {"Vzz_1e21_V_per_m2": 0.93, "asymmetry": 0.9}, "H1": {"Vzz_1e21_V_per_m2": 2.68, "asymmetry": 0.08, "isotope": "2H", "quadrupole_coupling_size_MHz": 0.186, "highest_NQR_line_MHz": 0.143}, "H2": {"Vzz_1e21_V_per_m2": 2.78, "asymmetry": 0.03, "isotope": "2H", "quadrupole_coupling_size_MHz": 0.192, "highest_NQR_line_MHz": 0.146}, "H3": {"Vzz_1e21_V_per_m2": 2.71, "asymmetry": 0.04, "isotope": "2H", "quadrupole_coupling_size_MHz": 0.187, "highest_NQR_line_MHz": 0.142}, "H4": {"Vzz_1e21_V_per_m2": 2.84, "asymmetry": 0.06, "isotope": "2H", "quadrupole_coupling_size_MHz": 0.196, "highest_NQR_line_MHz": 0.15}, "H5": {"Vzz_1e21_V_per_m2": 2.8, "asymmetry": 0.06, "isotope": "2H", "quadrupole_coupling_size_MHz": 0.194, "highest_NQR_line_MHz": 0.148}, "H6": {"Vzz_1e21_V_per_m2": 2.72, "asymmetry": 0.01, "isotope": "2H", "quadrupole_coupling_size_MHz": 0.188, "highest_NQR_line_MHz": 0.142}, "H7": {"Vzz_1e21_V_per_m2": 3.11, "asymmetry": 0.2, "isotope": "2H", "quadrupole_coupling_size_MHz": 0.215, "highest_NQR_line_MHz": 0.172}, "H8": {"Vzz_1e21_V_per_m2": 2.76, "asymmetry": 0.04, "isotope": "2H", "quadrupole_coupling_size_MHz": 0.191, "highest_NQR_line_MHz": 0.145}, "H9": {"Vzz_1e21_V_per_m2": 2.75, "asymmetry": 0.03, "isotope": "2H", "quadrupole_coupling_size_MHz": 0.19, "highest_NQR_line_MHz": 0.144}, "H10": {"Vzz_1e21_V_per_m2": 2.78, "asymmetry": 0.04, "isotope": "2H", "quadrupole_coupling_size_MHz": 0.192, "highest_NQR_line_MHz": 0.146}, "H11": {"Vzz_1e21_V_per_m2": 2.67, "asymmetry": 0.08, "isotope": "2H", "quadrupole_coupling_size_MHz": 0.185, "highest_NQR_line_MHz": 0.142}, "H12": {"Vzz_1e21_V_per_m2": 2.83, "asymmetry": 0.07, "isotope": "2H", "quadrupole_coupling_size_MHz": 0.196, "highest_NQR_line_MHz": 0.15}, "H13": {"Vzz_1e21_V_per_m2": 2.92, "asymmetry": 0.06, "isotope": "2H", "quadrupole_coupling_size_MHz": 0.202, "highest_NQR_line_MHz": 0.154}, "H14": {"Vzz_1e21_V_per_m2": 2.53, "asymmetry": 0.01, "isotope": "2H", "quadrupole_coupling_size_MHz": 0.175, "highest_NQR_line_MHz": 0.131}, "H15": {"Vzz_1e21_V_per_m2": 2.74, "asymmetry": 0.03, "isotope": "2H", "quadrupole_coupling_size_MHz": 0.19, "highest_NQR_line_MHz": 0.143}, "H16": {"Vzz_1e21_V_per_m2": 2.66, "asymmetry": 0.03, "isotope": "2H", "quadrupole_coupling_size_MHz": 0.184, "highest_NQR_line_MHz": 0.139}, "H17": {"Vzz_1e21_V_per_m2": 2.86, "asymmetry": 0.06, "isotope": "2H", "quadrupole_coupling_size_MHz": 0.197, "highest_NQR_line_MHz": 0.151}, "O1": {"Vzz_1e21_V_per_m2": 16.6, "asymmetry": 0.56, "isotope": "17O", "quadrupole_coupling_size_MHz": 10.3, "highest_NQR_line_MHz": 2.93}, "O2": {"Vzz_1e21_V_per_m2": -15.3, "asymmetry": 0.02, "isotope": "17O", "quadrupole_coupling_size_MHz": 9.45, "highest_NQR_line_MHz": 2.83}, "O3": {"Vzz_1e21_V_per_m2": -14.7, "asymmetry": 0.07, "isotope": "17O", "quadrupole_coupling_size_MHz": 9.09, "highest_NQR_line_MHz": 2.72}, "O4": {"Vzz_1e21_V_per_m2": -12.9, "asymmetry": 0.44, "isotope": "17O", "quadrupole_coupling_size_MHz": 7.96, "highest_NQR_line_MHz": 2.31}, "N1": {"Vzz_1e21_V_per_m2": -9.17, "asymmetry": 0.36, "isotope": "14N", "quadrupole_coupling_size_MHz": 4.53, "highest_NQR_line_MHz": 3.81}, "N2": {"Vzz_1e21_V_per_m2": -6.03, "asymmetry": 0.28, "isotope": "14N", "quadrupole_coupling_size_MHz": 2.98, "highest_NQR_line_MHz": 2.45}, "Br": {"Vzz_1e21_V_per_m2": 70.6, "asymmetry": 0.02, "Vzz_axis": "towards a neighbouring C", "isotope": "79Br", "quadrupole_coupling_size_MHz": 527, "highest_NQR_line_MHz": 264}}}, "ground_state": {"method": "r²SCAN+rVV10", "program": "dft", "energy_above_hull_meV_per_atom": 196, "magnetic_order": "none"}, "notes_on_the_results": {"notes": ["Among the atoms of Br, Vzz lies along 2 different directions.", "By Löwdin's projections, Br's p orbital along the axis of Vzz holds 1.23 electrons, and the two across it 1.96 each on average. These counts move charge from anions to cations, so they compare only between sites with like neighbours, and to about 0.03 electron. In our tests such counts followed large changes of a gradient, but not always those of about 10%.", "Where the asymmetry is near 1, Vzz's sign and axis say little.", "The remaining notes are on the crystal's structure and ground state.", "Its volume ends 6% smaller than in the measured structure from which it began. The calculation leaves out thermal and zero-point expansion."]}, "run_times": {"this_property": ["r²SCAN+rVV10 single point with electric field gradients (78 atoms, 60 k-points): 71 s on 16 vCPUs (Intel Xeon).", "r²SCAN+rVV10 single point (78 atoms, 60 k-points): 1.7 min on 16 vCPUs (Intel Xeon).", "Together these used 46 vCPU-minutes."]}}